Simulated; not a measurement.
{"formula": "BaLa2F8", "space_group": "C2/m", "property": "refractive index and optical absorption", "method": {"name": "r²SCAN by independent particles, moved to HSE06's gap, without excitons, local fields, phonons or spin–orbit coupling", "program": "dft", "known_error": "In our tests on 54 crystals with direct gaps over 1.2 eV, it missed the refractive index measured below the gap by 3% on average, while Abbe numbers were about a quarter too high, and absorption near the edge was often only half the measured."}, "notes": ["r²SCAN misplaces the f levels of La, so the transitions from or to them are unreliable.", "The onsets rest on HSE06's gap, which is too narrow in such halides, and leave out excitons, which lower a real edge and so take back part of that error. In our tests on five, that gap lay from 1.5 eV under the measured edge of absorption to 0.3 above it.", "The remaining notes are on the crystal's structure and ground state.", "The gap of a halide in r²SCAN is typically 25 to 35% too narrow, by our tests."], "structure": {"cell": {"a": 11.562, "b": 7.504, "c": 4.27, "beta": 104.25}, "sites": [["Ba", "2a", 0, 0, 0], ["La", "4i", 0.329, 0, 0.6072], ["F", "4i", 0.225, 0, 0.0341], ["F", "4i", 0.4462, 0, 0.2034], ["F", "8j", 0.1344, 0.1915, 0.4671]], "relaxed_in": "r²SCAN", "starting_structure": "a calculated one from the Alexandria database"}, "values": {"refractive_index_at_long_wavelengths": 1.55, "electronic_permittivity": 2.4, "refractive_index_at_589_nm": 1.56, "refractive_index_at_589_nm_by_polarisation": {"along b": 1.55, "at 17° from c": 1.56, "at 31° from a": 1.57}, "birefringence_at_long_wavelengths": 0.016, "birefringence_at_589_nm": 0.017, "abbe_number": 87, "onset_of_direct_absorption_at_1_per_μm_eV": 8.65, "onset_above_band_gap_eV": 0.3, "onset_of_direct_absorption_at_10_per_μm_eV": 9.02, "direct_absorption_at_589_nm_per_μm": 0, "efficiency_of_an_ideal_solar_cell_0.5_μm_thick_by_direct_absorption_percent": 0.0}, "ground_state": {"method": "r²SCAN", "program": "dft", "energy_above_hull_meV_per_atom": 95, "magnetic_order": "none"}, "notes_on_the_results": {"notes": ["Every transition is moved up by 1.62 eV, which makes the least direct gap 8.35 eV, as in HSE06. That is also its band gap.", "The transition across r²SCAN's least direct gap, at Γ, is weak: its Kane energy 2|p|²/m is 0.20 eV, as a mean over polarisations. The first transition at that point whose mean Kane energy is 1 eV or more lies 1.02 eV higher.", "Direct absorption that is under 1 per μm, but can still matter in a thick piece, begins at the least direct gap of 8.35 eV.", "Some polarisation reaches 1 per μm at 8.39 eV, and at 8.81 eV all of them do, a spread of 0.42 eV. The first polarisation lies at 25° from a and the last along b, 90° apart.", "Up to 15 eV, the mean ε₂, smoothed by 0.1 eV, has peaks of 1.3 at 9.5 eV and 3.7 at 12.4 eV.", "The remaining notes are on the crystal's structure and ground state.", "Another structure of this formula, one built by analogy with a form of BaY₂F₈, in space group C2/m too but with its atoms arranged differently, lies 56 meV per atom below the crystal."]}, "run_times": {"this_property": ["HSE06 single point with band energies (11 atoms, 36 k-points, bands at 8 k-points): 14 s on 16 vCPUs (Intel Xeon).", "r²SCAN single point with independent-particle optics (11 atoms, 96 k-points, 116 bands, k·p interpolation between the k-points): 2.2 min on 4 vCPUs (Intel Xeon).", "r²SCAN single point with independent-particle optics (11 atoms, 96 k-points, 1 k-point for the optics, 57 empty bands): 40 s on 4 vCPUs (Intel Xeon).", "Together these used 15 vCPU-minutes."]}}